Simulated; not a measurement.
{"formula": "C14H10CdN6S2", "space_group": "P-1", "property": "effective masses", "method": {"name": "r²SCAN+rVV10 without spin–orbit coupling or phonons, as the bare bands' conductivity masses, averaged over each edge's carriers at 300 K", "program": "The DFT code and BoltzTraP2 26.3.1", "known_error": "In our tests against HSE06 with spin–orbit coupling, r²SCAN's mean masses were 8% off for the electrons of 12 semiconductors and 13% off for the holes of nine, which were mostly too light."}, "notes": ["A carrier's mass is the harmonic mean over directions.", "The distance to the next band is the least at one k-point, among the states within 0.1 eV of the edge.", "Coordinates of k are in the reciprocal axes of the conventional cell.", "The remaining notes are on the crystal's structure and ground state.", "The gap in r²SCAN+rVV10 is typically 20 to 30% too narrow, by our tests."], "structure": {"cell": {"a": 6.027, "b": 7.908, "c": 8.69, "alpha": 109.84, "beta": 101.44, "gamma": 94.21}, "sites": [["Cd", "1a", 0, 0, 0], ["C", "2i", 0.0836, 0.2871, 0.6393], ["C", "2i", 0.0999, 0.6922, 0.4759], ["C", "2i", 0.1124, 0.7795, 0.6475], ["C", "2i", 0.2221, 0.1071, 0.4064], ["C", "2i", 0.2447, 0.1836, 0.5787], ["C", "2i", 0.2694, 0.5785, 0.4226], ["C", "2i", 0.4904, 0.7855, 0.0125], ["N", "2i", 0.0457, 0.1249, 0.2948], ["N", "2i", 0.3297, 0.1721, 0.0069], ["N", "2i", 0.4262, 0.5554, 0.5348], ["H", "2i", 0.1018, 0.3538, 0.7736], ["H", "2i", 0.2545, 0.7677, 0.7394], ["H", "2i", 0.2603, 0.5131, 0.2881], ["H", "2i", 0.3475, 0.0294, 0.3535], ["H", "2i", 0.3911, 0.1676, 0.6647], ["S", "2i", 0.24, 0.7229, 0.0389]], "relaxed_in": "r²SCAN+rVV10", "starting_structure": "a measured one from the Crystallography Open Database"}, "values": {"electron_mass_mₑ": 2.9, "electron_masses_by_direction_mₑ": {"at 3° from a": 1.2, "at 14° from c": 7.4, "at 3° from the normal to the ac plane": 30}, "electron_mass_within_layers_mₑ": 2.2, "electron_density_of_states_mass_mₑ": 4.2, "effective_density_of_conduction_states_at_300_K_per_cm3": 2.2e+20, "conduction_bottom_at": "zone-boundary point k = (0, 0.5, 0)", "distance_to_the_next_conduction_band_eV": 0.82, "hole_mass_mₑ": 1.2, "hole_masses_by_direction_mₑ": {"at 19° from a": 0.5, "at 15° from [110]": 2.3, "normal to the ab plane": 12}, "hole_mass_within_layers_mₑ": 0.98, "hole_density_of_states_mass_mₑ": 2.1, "effective_density_of_valence_states_at_300_K_per_cm3": 7.5e+19, "valence_top_at": "zone-boundary point k = (0, 0, 0.5)", "distance_to_the_next_valence_band_eV": 0.1}, "ground_state": {"method": "r²SCAN+rVV10", "program": "dft", "energy_above_hull_meV_per_atom": 279, "magnetic_order": "none"}, "notes_on_the_results": {"notes": ["The remaining notes are on the crystal's structure and ground state.", "Its volume ends 5% smaller than in the measured structure from which it began. The calculation leaves out thermal and zero-point expansion."]}, "run_times": {"this_property": ["r²SCAN+rVV10 single point with band energies, 5 runs (33 atoms, 36 k-points): from 12 s (bands at 88 k-points) to 27 s (bands at 320 k-points) on 16 vCPUs (AMD EPYC), summing to 1.8 min.", "BoltzTraP2, band interpolation and Boltzmann transport (33 atoms, 5 bands, 614 irreducible k-points): 10 s on 4 vCPUs (Intel Xeon).", "Together these used 29 vCPU-minutes."]}}